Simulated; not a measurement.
{"fragment": "CHCC", "formula": "C3H", "face": "θ-CuAl₂(001)", "about": "Part of a network of reactions for the thermal atomic layer deposition of CuAl2 on itself. The slab was cut from the crystal at rev-vdW-DF2's lattice (a = 6.044, c = 4.870 Å), and is 7.1 Å thick, with its lowest 55% of atoms held and Al outermost. In rev-vdW-DF2 it had the lowest surface energy of 29 endings of 9 low-index faces that aren't polar, each in its smallest cell, at chemical potentials midway between those of the film's equilibria with its two neighbouring solids. In rev-vdW-DF2's tests of this slab with Cl, CO and an adatom, a finer k-mesh than the energies' moved an energy of adsorption by up to 0.07 eV (5.8%), a wider cell (where the site was the same) by 0.02 eV (1.8%), and more held layers by 0.10 eV (8.0%), where the percentages are of those energies' mean size. The film is taken to be this form of the crystal, though it may grow in another, or be amorphous.", "method": "Plane-wave PAW DFT. rev-vdW-DF2 made the structures and vibrations, from starts that learned potentials proposed, and r²SCAN+rVV10, optB88-vdW and RPBE are single points on those structures. optB88-vdW is close kin to rev-vdW-DF2, so their agreement shows little, and RPBE has no dispersion, so it binds large fragments too weakly. A star marks what is adsorbed. Each fragment is alone in its cell on a clean face, where a film that grows is crowded and rough. Energies are electronic, with no zero-point energy unless they say so. The slab is Al64Cu24, with its lowest 48 atoms held, in a cell of 1.46 nm² by 22.5 Å, with a dipole correction. Its k-mesh is 3×3 for structures and 3×3 for energies, which are extrapolated from a Gaussian smearing of 0.2 eV. Each energy had a search for lower electronic states. rev-vdW-DF2's also tested for a magnet, and the other methods have spin only where it found one. Free molecules and solids were relaxed in rev-vdW-DF2 too, in cells and meshes of their own, and each method has one cutoff for them and the slab. Atoms count as bonded within 1.22 times the sum of their covalent radii plus 0.1 Å, and hollows of different stacking aren't told apart. Wavenumbers are with the slab held still, so by the reduced mass the stretch of a bond to one of its atoms is too low, by up to about half where that atom is much the lighter.", "search": "The learned potential PET-MAD relaxed 112 starts, which were made by docking it at random sites. It then tried 64 changes to the lowest. Another learned potential relaxed 144 more starts. DFT relaxed 5 of the proposed structures.", "known_errors": ["Against 9 binding energies of H, O and small molecules on Ru, Rh and Ir, derived from measurements, the mean absolute error was 0.33 eV (29% of the mean size) in rev-vdW-DF2, 0.49 (43%) in r²SCAN+rVV10, 0.33 (29%) in optB88-vdW and 0.29 (25%) in RPBE. In rev-vdW-DF2, all of them were too strong. RPBE's error is mostly that of NH₃ and two alkanes, which it binds too weakly or not at all. In rev-vdW-DF2, 7 differences between them of over 0.2 eV (0.61 on average) were 25% off, and 100% had the right sign. So rev-vdW-DF2 missed our pass mark (0.2 eV and 25%, with differences under 50% off and 85% right in sign). Trends between faces are barely tested. No measured case had a halogen, a precursor or a large ligand, or was on Mo or a compound.", "A random 75 early fragments were searched again, about three times as hard and from another seed. In rev-vdW-DF2 that found a state over 0.1 eV lower (3% of a mean formation energy) in 6 of them, by at most 0.8 eV. The larger ones among them had had about 50 to 65 starts on PET-MAD, where later ones have 112."], "first_starts_that_became_something_else_on_PET-MAD": {"cyclo[CCCH]*": 3}, "formation_energy_eV": {"reaction": "3 CH4(g) → CHCC* + 5.5 H2(g)", "rev-vdW-DF2": 4.49, "r²SCAN+rVV10": 4.94, "optB88-vdW": 4.25, "RPBE": 5.15, "range": "0.90 eV, 19% of their mean size (0.69 eV without RPBE)", "signs": "agree"}, "in_rev-vdW-DF2": {"bonded": "C to 2 Al (×2)", "bonds_to_the_slab_Å": {"C1–Al(s)": [2.02, 2.03], "C3–Al(s)": [2.07, 2.12]}, "own_bonds_Å": {"C1–C2": 1.28, "C2–C3": 1.37, "C3–H4": 1.1}, "bader_charge_e": -2.35, "bader_charges_e": {"C1": -0.96, "C2": -0.48, "C3": -0.97, "H4": 0.06}, "work_function_eV": {"clean": 4.06, "with_it": 4.11}, "largest_move_of_a_slab_atom_Å": 0.84, "wavenumbers_cm-1": "173 269 322 369 404 507 566 710 1007 1124 1809 3004", "poses_and_their_eV_above_it_on_the_structures_mesh": [["C to 2 Al (×2)", 0.0], ["C to 3 Al; C to 1 Al", 0.02], ["C to 2 Al; C to 1 Al (×2)", 0.16], ["C to 2 Al (×2); C to 1 Al", 0.31], ["C to 2 Al and 1 Cu; C to 2 Al", 0.46]], "structure_Å": "C1 0.00 0.00 1.63; C2 -0.20 1.24 1.88; C3 -0.37 2.59 1.78; H4 -0.35 3.21 2.69; Al(s) -1.53 -0.32 0.36; Al(s) 1.45 -0.70 0.39; Al(s) -1.84 3.15 0.36; Al(s) 1.10 2.83 0.34"}, "notes_on_the_results": {"doubts": ["It moves an atom of the slab by 0.84 Å, so it doesn't simply lie on the face as that was cut."]}, "run_times": ["a search for a fragment's poses with the learned potential PET-MAD (92 atoms): 325 s on 16 vCPUs (AMD EPYC).", "relaxations with a learned potential, and not DFT (92 atoms): 20 s on one shared H100.", "rev-vdW-DF2 relaxation of a slab, 6 runs (88 to 92 atoms): 45 to 152 s each on 16 vCPUs (AMD EPYC).", "rev-vdW-DF2 single point on a slab, with a search for lower electronic states, 4 runs (88 to 92 atoms): 23 to 221 s each on 16 vCPUs (AMD EPYC).", "r²SCAN+rVV10 single point on a slab, with a search for lower electronic states, 2 runs (88 to 92 atoms): 96 to 118 s each on 16 vCPUs (AMD EPYC).", "optB88-vdW single point on a slab, with a search for lower electronic states, 2 runs (88 to 92 atoms): 29 to 42 s each on 16 vCPUs (AMD EPYC).", "RPBE single point on a slab, with a search for lower electronic states, 2 runs (88 to 92 atoms): 28 to 34 s each on 16 vCPUs (AMD EPYC).", "rev-vdW-DF2 force constants of an adsorbate by finite differences in the DFT code (92 atoms): 497 s on 16 vCPUs (AMD EPYC)."]}